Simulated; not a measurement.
{"formula": "LuNi0.5Fe0.5O3", "space_group": "Pnma", "property": "random alloy", "of": {"alloy": "LuNi1-xFexO3", "x": 0.5}, "method": {"name": "r²SCAN+U (U = 2.5 eV on Fe and 2.4 eV on Ni) on a special quasirandom cell of 80 atoms, at 0 K and without the entropy of mixing", "program": "The DFT code, and icet 4.0 for the arrangement", "known_error": "We have no test on such alloys, and in our tests on eight alloys of two metals, the mixing energy missed the measured or fitted one by 17 meV per atom on average, and by 48 in Cu–Au."}, "notes": ["r²SCAN+U can choose the wrong magnetic order for an end member, or give one to a crystal that really has none.", "The distances are means over each shared site's 6 nearest atoms.", "The formation energy is relative to hcp Lu (ferromagnetic in r²SCAN, unlike the real metal; the moments lower that metal by about 25 meV per Lu atom), Fe's fitted energy, Ni's fitted energy and O₂'s fitted energy."], "caution": "Some of these results are doubtful; see the notes after them.", "values": {"mixing_energy_meV_per_atom": 16.9, "interaction_parameter_eV_per_shared_site": 0.337, "formation_energy_eV_per_atom": -2.642, "net_spin_moment_μB_per_atom": 0.6, "mean_sizes_of_spin_moments_in_atomic_spheres_μB": {"Fe": 3.82, "Ni": 1.34, "O": 0.08}, "density_g_per_cm3": 8.73, "volume_Å3_per_atom": 10.66, "volume_above_vegards_law_percent": 0.4, "mean_nearest_neighbour_distances_Å": {"Ni–O": 1.99, "Fe–O": 1.99}}, "structure": {"cell": {"a": 5.565, "b": 7.435, "c": 5.153}, "sites": [["Lu", "4c", 0.079, 0.25, 0.4775], [{"Ni": 0.5, "Fe": 0.5}, "4a", 0, 0, 0], ["O", "4c", 0.4595, 0.25, 0.619], ["O", "8d", 0.1889, 0.5592, 0.6907]], "relaxed_in": "r²SCAN+U", "starting_structure": "one between the relaxed LuNiO3 and LuFeO3, both begun in the structure of LuNiO3, which is a measured one from the Crystallography Open Database"}, "ground_state": {"method": "r²SCAN+U", "program": "dft", "energy_above_hull_meV_per_atom": 19}, "notes_on_the_results": {"notes": ["The cell has no gap in r²SCAN+U, so HSE06 wasn't run.", "The mixing energy takes the end members on the cell's own k-points, and would be 16.9 meV per atom with them on their usual meshes. In our tests on small cells of metals, the k-points left errors of up to 4 meV per atom in the mixing energy.", "The cell's spins were started in the ferromagnetic order that was found for LuNiO3, with its ions' orbitals filled as in the end members. Another cell, which was started in LuFeO3's order, gave a mixing energy of 19.2 meV per atom, at x = 0.5. No other start was tried, so a lower state may exist, and a real alloy's spins may be disordered. The mixing energy is taken from each end member's own lowest state, which for LuFeO3 is antiferromagnetic.", "The cell comes out as a metal with its U, which suits insulators: a U favours moments, and an order of charges or orbitals that would open a gap can be missed.", "The structure is the supercell's average, in LuNiO3's symmetry, and the atoms lie up to 0.09 Å from its sites. A learned potential took the relaxation's first steps, and DFT finished it.", "Another structure of this formula, one built by analogy with a form of La₂NiFeO₆, in space group P2_1/c, lies 2 meV per atom below the crystal, which counts as a tie, and has nearly the same volume."]}, "run_times": {"this_property": ["r²SCAN+U single point, 21 runs (20 atoms): from 13 s (24 k-points, spin-polarised, light settings) to 46 s (48 k-points, spin-polarised) on 4 vCPUs (AMD EPYC), summing to 10 min.", "r²SCAN+U single point, 22 runs (spin-polarised): from 13 s (20 atoms, 96 k-points, light settings) to 87 s (40 atoms, 96 k-points) on 16 vCPUs (AMD EPYC), summing to 14 min.", "r²SCAN+U search for the lowest filling of the orbitals, 5 runs (20 atoms, 12 k-points, spin-polarised, light settings): 22 to 76 s each on 4 vCPUs, summing to 3.8 min.", "r²SCAN+U relaxation, 8 runs (spin-polarised): from 15 s (20 atoms, 54 k-points, 6 steps) to 3.6 min (40 atoms, 48 k-points, 12 steps) on 16 vCPUs (AMD EPYC), summing to 9.7 min.", "r²SCAN+U single point, 5 runs (spin-polarised, light settings): from 31 s (20 atoms, 96 k-points) to 2.2 min (40 atoms, 48 k-points) on 16 vCPUs (AMD EPYC), summing to 6.0 min.", "r²SCAN+U single point with band energies, 3 runs (20 atoms, 192 k-points, spin-polarised): from 26 s (bands at 15 k-points) to 43 s (bands at 201 k-points) on 16 vCPUs (AMD EPYC), summing to 1.8 min.", "The learned potential PET-OMat, first guess at the structure, which DFT may not use (20 atoms): 9 s on 4 vCPUs (Intel Xeon).", "r²SCAN+U single point, 14 runs (20 atoms): from 17 s (48 k-points, light settings) to 2.8 min (54 k-points, spin-polarised) on 4 vCPUs (Intel Xeon), summing to 15 min.", "r²SCAN+U single point, 21 runs (spin-polarised): from 10 s (40 atoms, 24 k-points, light settings) to 29 min (80 atoms, 5×5×5 k-mesh) on 16 vCPUs, summing to 59 min.", "r²SCAN+U relaxation, 7 runs (spin-polarised): from 14 s (20 atoms, 48 k-points, 5 steps) to 17 min (80 atoms, 3×3×3 k-mesh, 6 steps) on 16 vCPUs (Intel Xeon), summing to 26 min.", "r²SCAN+U single point with band energies, 4 runs (20 atoms, 200 k-points, spin-polarised): from 25 s (bands at 10 k-points) to 47 s (bands at 42 k-points) on 16 vCPUs (Intel Xeon), summing to 2.4 min.", "The learned potential PET-OMat, relaxations of the shaken end members, with the choice of their supercell (80 atoms): 44 s on 4 vCPUs (Intel Xeon).", "icet and the learned potential PET-OMat, search for a special quasirandom structure, and its relaxation to start DFT from (80 atoms): 30 s on 4 vCPUs (Intel Xeon).", "Together these used 34 vCPU-hours.", "Its runs, timed or not, include those on its pure end members."]}}